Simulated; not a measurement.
{"series": "A molecule breaks one of its bonds on a bare surface (the etchant: Br₂)", "what_changes": "the surface and its site", "about": "These values are gathered from the members' own records, and the series may have further members that aren't given here. A pair of members is compared in the methods that have both. The methods disagree on it if two put it in opposite orders, each by more than any stated margin, and it's otherwise too close to tell if one is within that margin. Signs are counted likewise. A percentage is null where the mean size is within the margin. Agreement between methods doesn't show that they're right.", "quantities": [{"quantity": "the barrier from the lowest earlier minimum on the surface to the saddle, in eV", "methods_and_checks": ["Plane-wave PAW DFT on slabs in the DFT code, with no zero-point terms. A learned potential proposed the structures, r²SCAN+rVV10 converged them, and any other method is a single point on those. This sort of step hasn't been checked against measurements. Where 17 saddles from the same search were set against experiments, mostly for small molecules on silicon and metals, r²SCAN+rVV10's energy from the gas was off by 0.38 eV on average (70% of their mean size), and too low in 16. RPBE has no dispersion term, so can put a state that dispersion binds, as it does a large adsorbed molecule, far too high. The methods' agreement is therefore also counted without it."]}, {"quantity": "the largest rise on the whole way from the reactants to the products, any desorption included, in eV", "methods_and_checks": ["Plane-wave PAW DFT on slabs in the DFT code, with no zero-point terms. A learned potential proposed the structures, r²SCAN+rVV10 converged them, and any other method is a single point on those. This sort of step hasn't been checked against measurements. Where 17 saddles from the same search were set against experiments, mostly for small molecules on silicon and metals, r²SCAN+rVV10's energy from the gas was off by 0.38 eV on average (70% of their mean size), and too low in 16. RPBE has no dispersion term, so can put a state that dispersion binds, as it does a large adsorbed molecule, far too high. The methods' agreement is therefore also counted without it."]}, {"quantity": "the saddle's energy from the gas, in eV", "methods_and_checks": ["Plane-wave PAW DFT on slabs in the DFT code, with no zero-point terms. A learned potential proposed the structures, r²SCAN+rVV10 converged them, and any other method is a single point on those. This sort of step hasn't been checked against measurements. Where 17 saddles from the same search were set against experiments, mostly for small molecules on silicon and metals, r²SCAN+rVV10's energy from the gas was off by 0.38 eV on average (70% of their mean size), and too low in 16. RPBE has no dispersion term, so can put a state that dispersion binds, as it does a large adsorbed molecule, far too high. The methods' agreement is therefore also counted without it."]}, {"quantity": "the adsorption energy, in eV", "methods_and_checks": ["Plane-wave PAW DFT on slabs in the DFT code, with no zero-point terms. A learned potential proposed the structures, r²SCAN+rVV10 converged them, and any other method is a single point on those. This sort of step hasn't been checked against measurements. Where 17 saddles from the same search were set against experiments, mostly for small molecules on silicon and metals, r²SCAN+rVV10's energy from the gas was off by 0.38 eV on average (70% of their mean size), and too low in 16. RPBE has no dispersion term, so can put a state that dispersion binds, as it does a large adsorbed molecule, far too high. The methods' agreement is therefore also counted without it."], "members": [{"member": "bare 4H-SiC(11-20)", "note": "The gas is whole there, but already has a chemical bond to the surface.", "r²SCAN+rVV10": -1.41, "HSE06-D3(BJ)": -1.4, "rev-vdW-DF2": -1.41, "RPBE": -0.7}, {"member": "bare GaP(110)", "r²SCAN+rVV10": -0.72, "HSE06-D3(BJ)": -0.73, "rev-vdW-DF2": -0.72, "RPBE": -0.17, "ωB97M-V": -0.33}, {"member": "bare InP(110)", "note": "Its own record lists a doubt.", "r²SCAN+rVV10": -0.78, "HSE06-D3(BJ)": -0.75, "rev-vdW-DF2": -0.77, "RPBE": -0.25}, {"member": "bare anatase TiO₂(001)", "note": "Its own record lists a doubt.", "r²SCAN+rVV10": -1.03, "HSE06-D3(BJ)": -1.13, "rev-vdW-DF2": -0.93, "RPBE": -0.48, "ωB97M-V": -0.69}, {"member": "bare monoclinic HfO₂(-111)", "r²SCAN+rVV10": -0.9, "HSE06-D3(BJ)": -0.88, "rev-vdW-DF2": -0.77, "RPBE": 0.03, "ωB97M-V": -0.67}, {"member": "bare monoclinic HfO₂(001)", "note": "Its own record lists a doubt. Its path starts after some of the surface's atoms have changed their bonds, whose barrier wasn't calculated. The gas can also bind as an adduct, at -1.65 eV in r²SCAN+rVV10.", "r²SCAN+rVV10": -0.93}, {"member": "bare monoclinic WO₃(001)", "note": "Its own record lists a doubt.", "r²SCAN+rVV10": -0.6, "HSE06-D3(BJ)": -0.62, "rev-vdW-DF2": -0.47, "RPBE": 0.26}, {"member": "bare rutile TiO₂(110)", "note": "Its own record lists a doubt.", "r²SCAN+rVV10": -0.69, "HSE06-D3(BJ)": -0.8, "rev-vdW-DF2": -0.56, "RPBE": 0.26, "ωB97M-V": -0.7}, {"member": "bare tetragonal SrTiO₃(001), TiO₂-ended", "note": "Its own record lists a doubt.", "r²SCAN+rVV10": -0.79, "HSE06-D3(BJ)": -0.83, "rev-vdW-DF2": -0.71, "RPBE": -0.19, "ωB97M-V": -0.47}, {"member": "bare zinc-blende ZnS(110)", "note": "Its lowest adsorbed state is an adduct, at -0.87 eV in r²SCAN+rVV10."}], "agreement": {"margin": 0.03, "all methods but RPBE": {"on_each_member's_sign": {"agree": 8, "disagree": 0}, "on_each_pair's_order": {"agree": 18, "disagree": 4, "too_close_to_tell": 6}}, "all methods": {"on_each_member's_sign": {"agree": 5, "disagree": 2, "too_close_to_tell": 1}, "on_each_pair's_order": {"agree": 15, "disagree": 7, "too_close_to_tell": 6}}, "HSE06-D3(BJ) against r²SCAN+rVV10": {"on_each_member's_sign": {"agree": 8, "disagree": 0}, "on_each_pair's_order": {"agree": 23, "disagree": 1, "too_close_to_tell": 4}, "mean_difference": -0.0275, "mean_absolute_difference_as_percent_of_the_mean_size": 4.9, "mean_absolute_difference_in_changes_between_members_as_percent_of_their_mean_size": 22.0}, "rev-vdW-DF2 against r²SCAN+rVV10": {"on_each_member's_sign": {"agree": 8, "disagree": 0}, "on_each_pair's_order": {"agree": 24, "disagree": 0, "too_close_to_tell": 4}, "mean_difference": 0.0725, "mean_absolute_difference_as_percent_of_the_mean_size": 8.4, "mean_absolute_difference_in_changes_between_members_as_percent_of_their_mean_size": 24.5}, "ωB97M-V against r²SCAN+rVV10": {"on_each_member's_sign": {"agree": 5, "disagree": 0}, "on_each_pair's_order": {"agree": 5, "disagree": 1, "too_close_to_tell": 4}, "mean_difference": 0.254, "mean_absolute_difference_as_percent_of_the_mean_size": 31.2, "mean_absolute_difference_in_changes_between_members_as_percent_of_their_mean_size": 105.8}, "RPBE against r²SCAN+rVV10": {"on_each_member's_sign": {"agree": 5, "disagree": 2, "too_close_to_tell": 1}, "on_each_pair's_order": {"agree": 21, "disagree": 3, "too_close_to_tell": 4}, "mean_difference": 0.71, "mean_absolute_difference_as_percent_of_the_mean_size": 82.1, "mean_absolute_difference_in_changes_between_members_as_percent_of_their_mean_size": 74.2}}}, {"quantity": "the reaction energy, in eV", "methods_and_checks": ["Plane-wave PAW DFT on slabs in the DFT code, with no zero-point terms. A learned potential proposed the structures, r²SCAN+rVV10 converged them, and any other method is a single point on those. This sort of step hasn't been checked against measurements. Where 17 saddles from the same search were set against experiments, mostly for small molecules on silicon and metals, r²SCAN+rVV10's energy from the gas was off by 0.38 eV on average (70% of their mean size), and too low in 16. RPBE has no dispersion term, so can put a state that dispersion binds, as it does a large adsorbed molecule, far too high. The methods' agreement is therefore also counted without it. A member's note names its product. In a plain one just one of the gas's bonds has parted, no halogen has taken the site of one of the surface's anions, and no two of those have bonded. A product that has reacted further can lie far lower, and so doesn't compare with plain ones."], "members": [{"member": "bare 4H-SiC(11-20)", "note": "Its path ends as Br (on 1 C and 1 Si) + Br (on 1 Si). It's to the lowest product found, which is at another bond or site than the path. The path's own is -2.17 eV in r²SCAN+rVV10. The lowest product found is Br (on 1 C) + Br (on 1 Si).", "r²SCAN+rVV10": -3.9, "HSE06-D3(BJ)": -4.08, "rev-vdW-DF2": -3.66, "RPBE": -2.74}, {"member": "bare GaP(110)", "note": "Its path ends as Br (on 1 Ga) + Br (on 1 P). It's to the lowest product found, which is at another bond or site than the path. The path's own is -2.40 eV in r²SCAN+rVV10. The lowest product found is another form of Br (on 1 Ga) + Br (on 1 P).", "r²SCAN+rVV10": -2.99, "HSE06-D3(BJ)": -3.12, "rev-vdW-DF2": -2.72, "RPBE": -2.0, "ωB97M-V": -2.98}, {"member": "bare InP(110)", "note": "Its own record lists a doubt. Its path ends as Br (on 1 In) + Br (on 1 P). It's to the lowest product found, which is at another bond or site than the path. The path's own is -2.52 eV in r²SCAN+rVV10. The lowest product found is another form of Br (on 1 In) + Br (on 1 P).", "r²SCAN+rVV10": -2.95, "HSE06-D3(BJ)": -3.07, "rev-vdW-DF2": -2.68, "RPBE": -2.06}, {"member": "bare NiO(100)", "note": "Its own record lists a doubt. Its path ends as 2 Br (each on 1 Ni), where those two aren't free atoms, but lie 2.9 Å apart as the molecule's anion. It's to the lowest product found, which is at another bond or site than the path. The lowest product found is 2 Br (each on 2 Ni).", "r²SCAN+rVV10": -1.64, "HSE06-D3(BJ)": -0.24, "rev-vdW-DF2": -2.43, "RPBE": -1.38}, {"member": "bare Si(111), with adatoms and rest atoms (2×2)", "note": "Its own record lists a doubt. Its path ends as 2 Br (each on 1 Si), with the surface's Si49–Si73 and Si56–Si68 and Si65–Si73 parted, and Si72–Si73 formed. It's to the lowest product found, which is at another bond or site than the path. The path's own is -3.37 eV in r²SCAN+rVV10. The lowest product found is 2 Br (each on 1 Si), which leaves two unpaired electrons on the surface.", "r²SCAN+rVV10": -4.85, "HSE06-D3(BJ)": -5.01, "rev-vdW-DF2": -4.34, "RPBE": -3.79}, {"member": "bare amorphous HfO₂", "note": "Its own record lists a doubt. Its path ends as Br (on 1 Hf and 1 O) + Br (on 1 Hf). It's to the lowest product found, which is at another bond or site than the path. The path's own is -1.20 eV in r²SCAN+rVV10. The lowest product found is Br (on 1 Hf) + Br (on 1 O).", "r²SCAN+rVV10": -1.63, "HSE06-D3(BJ)": -1.72, "rev-vdW-DF2": -1.3, "RPBE": -0.42, "ωB97M-V": -1.67}, {"member": "bare anatase TiO₂(001)", "note": "Its own record lists a doubt. It's to the lowest product found. The lowest product also has Ti91–O101 parted, which its energy includes. The lowest product found is 2 Br.", "r²SCAN+rVV10": -1.06, "HSE06-D3(BJ)": -1.22, "rev-vdW-DF2": -0.78, "RPBE": -0.2, "ωB97M-V": -0.94}, {"member": "bare monoclinic HfO₂(-111)", "note": "Its path ends as Br (on 1 Hf and 1 O) + Br (on 2 Hf).", "r²SCAN+rVV10": -1.17, "HSE06-D3(BJ)": -1.18, "rev-vdW-DF2": -0.87, "RPBE": 0.26, "ωB97M-V": -1.12}, {"member": "bare monoclinic HfO₂(001)", "note": "Its own record lists a doubt. Its path starts after some of the surface's atoms have changed their bonds, whose barrier wasn't calculated. Its path ends as Br (on 1 Hf and 1 O) + Br (on 2 Hf), with the surface's Hf88–O91 formed, and Hf86–O91 parted. It's to the lowest product found, which is at another bond or site than the path. The lowest product also has Hf86–O89 formed, and Hf88–O89 parted, which its energy includes. The lowest product found is Br (on 1 Hf and 1 O) + Br (on 1 Hf).", "r²SCAN+rVV10": -2.01, "HSE06-D3(BJ)": -2.12, "rev-vdW-DF2": -1.54, "RPBE": -0.59, "ωB97M-V": -1.97}, {"member": "bare monoclinic WO₃(001)", "note": "Its own record lists a doubt. Its path ends as Br (on 1 O) + Br (on 1 W).", "r²SCAN+rVV10": 0.61, "HSE06-D3(BJ)": 0.98, "rev-vdW-DF2": 0.78, "RPBE": 2.03}, {"member": "bare monoclinic ZrO₂(001)", "note": "Its own record lists a doubt. Its path starts after some of the surface's atoms have changed their bonds, whose barrier wasn't calculated. Its path ends as Br (on 1 O) + Br (on 2 Zr), with the surface's O68–Zr85 and Zr82–O93 formed, and O69–Zr85 and Zr81–O93 parted. It's to the lowest product found, which is at another bond or site than the path. The lowest product also has Zr86–O89 formed, and Zr88–O89 parted, which its energy includes. The lowest product found is Br (on 1 O and 1 Zr) + Br (on 1 Zr).", "r²SCAN+rVV10": -1.92, "HSE06-D3(BJ)": -2.15, "rev-vdW-DF2": -1.53, "RPBE": -0.56, "ωB97M-V": -1.99}, {"member": "bare rutile TiO₂(110)", "note": "Its own record lists a doubt. Its path ends as Br (on 1 O) + Br (on 1 Ti).", "r²SCAN+rVV10": -0.39, "HSE06-D3(BJ)": -0.49, "rev-vdW-DF2": -0.21, "RPBE": 0.69, "ωB97M-V": -0.38}, {"member": "bare tetragonal SrTiO₃(001), SrO-ended", "note": "Its own record lists a doubt. Its path ends as Br (on 1 O and 2 Sr) + Br (on 2 Sr).", "r²SCAN+rVV10": -1.89, "HSE06-D3(BJ)": -2.05, "rev-vdW-DF2": -1.65, "RPBE": -1.32, "ωB97M-V": -1.83}, {"member": "bare tetragonal SrTiO₃(001), TiO₂-ended", "note": "Its own record lists a doubt. Its path ends as Br (on 1 O) + Br (on 1 Ti).", "r²SCAN+rVV10": -0.85, "HSE06-D3(BJ)": -1.0, "rev-vdW-DF2": -0.61, "RPBE": 0.11, "ωB97M-V": -0.84}, {"member": "bare zinc-blende ZnS(110)", "note": "Its own record lists a doubt. Its path ends as Br (on 1 S) + Br (on 2 Zn). It's to the lowest product found, which is at another bond or site than the path. The path's own is -0.47 eV in r²SCAN+rVV10. The lowest product found is Br (on 1 S) + Br (on 1 Zn).", "r²SCAN+rVV10": -1.15, "HSE06-D3(BJ)": -1.25, "rev-vdW-DF2": -1.02, "RPBE": -0.33, "ωB97M-V": -1.13}], "agreement": {"margin": 0.03, "all methods but RPBE": {"on_each_member's_sign": {"agree": 15, "disagree": 0}, "on_each_pair's_order": {"agree": 90, "disagree": 12, "too_close_to_tell": 3}}, "all methods": {"on_each_member's_sign": {"agree": 12, "disagree": 3}, "on_each_pair's_order": {"agree": 88, "disagree": 14, "too_close_to_tell": 3}}, "HSE06-D3(BJ) against r²SCAN+rVV10": {"on_each_member's_sign": {"agree": 15, "disagree": 0}, "on_each_pair's_order": {"agree": 94, "disagree": 6, "too_close_to_tell": 5}, "mean_difference": 0.00467, "mean_absolute_difference_as_percent_of_the_mean_size": 12.0, "mean_absolute_difference_in_changes_between_members_as_percent_of_their_mean_size": 19.6}, "rev-vdW-DF2 against r²SCAN+rVV10": {"on_each_member's_sign": {"agree": 15, "disagree": 0}, "on_each_pair's_order": {"agree": 97, "disagree": 4, "too_close_to_tell": 4}, "mean_difference": 0.215, "mean_absolute_difference_as_percent_of_the_mean_size": 16.6, "mean_absolute_difference_in_changes_between_members_as_percent_of_their_mean_size": 16.0}, "ωB97M-V against r²SCAN+rVV10": {"on_each_member's_sign": {"agree": 10, "disagree": 0}, "on_each_pair's_order": {"agree": 42, "disagree": 0, "too_close_to_tell": 3}, "mean_difference": 0.021, "mean_absolute_difference_as_percent_of_the_mean_size": 2.9, "mean_absolute_difference_in_changes_between_members_as_percent_of_their_mean_size": 7.0}, "RPBE against r²SCAN+rVV10": {"on_each_member's_sign": {"agree": 12, "disagree": 3}, "on_each_pair's_order": {"agree": 94, "disagree": 7, "too_close_to_tell": 4}, "mean_difference": 1.03, "mean_absolute_difference_as_percent_of_the_mean_size": 53.4, "mean_absolute_difference_in_changes_between_members_as_percent_of_their_mean_size": 24.1}}}]}